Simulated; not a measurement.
{"formula": "NiSi", "space_group": "Pm-3m", "property": "electron–phonon coupling and superconductivity", "method": {"name": "Harmonic phonons and their coupling to the electrons by linear response in r²SCAN, without spin–orbit coupling, and then the isotropic Eliashberg equations, with an assumed μ* of 0.13, the conventional value (arXiv:cond-mat/9604124), which we take at the phonons' root mean square energy", "program": "dft", "known_error": "In our tests on 39 superconductors it gave 0.3 to 5.5 times the measured transition temperature, and typically 1.3 times, on 20 its λ was typically 1.5 times the value inferred from experiment, and a few metals that hardly superconduct, or don't, got transitions of up to 12 K."}, "notes": ["The mesh of phonons stands for a supercell 14 Å wide. The electrons' smearing of 0.4 eV, with which the phonons were calculated, can hide a weak charge-density wave. For the sums over the Fermi surface, the phonons and their coupling were interpolated onto a much denser mesh.", "In our test, V and two compounds of Ni got three to five times their measured transitions, and other crystals that are rich in V, Cr or Ni may too.", "Our own script gets the gap at 0 K, which is Δ and not 2Δ, from the isotropic transition by Mitrović's fit, the coherence length from that gap, and the penetration depth from λ and the plasma energy, as means over directions for a crystal without defects."], "caution": "Some of these results are doubtful; see the notes after them.", "values": {"electron_phonon_coupling_lambda": 0.48, "lambda_by_the_element_that_moves": {"Ni": 0.35, "Si": 0.12}, "three_lowest_branches_share_of_lambda_percent": 86, "most_strongly_coupled_share_of_the_zone_that_gives_half_of_lambda_percent": 28, "superconducting_temperature_K": 0.72, "superconducting_temperature_at_other_mu_star_K": {"0.10": 1.3, "0.16": 0.35}, "superconducting_temperature_anisotropic_K": 0.95, "superconducting_temperature_by_mcmillans_formula_K": 0.87, "superconducting_temperature_by_allen_and_dynes_formula_K": 0.89, "superconducting_gap_meV": 0.11, "london_penetration_depth_nm": 41, "coherence_length_nm": 1100, "sommerfeld_coefficient_with_phonon_enhancement_mJ_per_K2_per_mol_of_formula_units": 1.5, "states_of_both_spins_at_fermi_level_per_eV_per_atom": 0.21, "plasma_energy_eV": 5.9, "root_mean_square_fermi_speed_1e6_m_per_s": 0.83, "coupling_weighted_logarithmic_mean_phonon_energy_meV": 13, "coupling_weighted_root_mean_square_phonon_energy_meV": 18, "lambda_times_mean_square_phonon_energy_meV2": 160, "phonon_energy_below_which_half_of_lambda_lies_meV": 13, "highest_phonon_energy_meV": 47}, "measured": ["Measured on NiSi (Pnma): Sommerfeld coefficient 0.865 mJ/(K² mol of atoms).", "Measured on NiSi (Pnma): plasma energy 3.8 eV (Drude fit to optical constants)."], "structure": {"cell": {"a": 2.8}, "sites": [["Ni", "1a", 0, 0, 0], ["Si", "1b", 0.5, 0.5, 0.5]], "relaxed_in": "r²SCAN", "starting_structure": "a calculated one from the Materials Cloud three-dimensional crystals database, as copied in the data set Massive Atomic Diversity"}, "ground_state": {"method": "r²SCAN", "program": "dft", "energy_above_hull_meV_per_atom": 239, "magnetic_order": "none"}, "notes_on_the_results": {"notes": ["The anisotropic transition temperature is from equations that let the gap vary over the Fermi surface, and follow the density of states away from the Fermi level. At a quarter of that temperature, the middle 90% of the states at the Fermi level have gaps of 0.060 to 0.180 meV, a spread of 103% of their mean. With a transition under 1 K, that spread is unsure, and isn't among the values.", "With an eighth of the points on the mesh for the Fermi surface, λ comes out within 1%, and the transition within 0.1 K. The full mesh's density of states is within 3% of the converged one. There were 2 runs, in which the phonons' mesh, the k-points and the Fermi surface's mesh stood for supercells of the following widths. At 12, 36 and 95 Å, the softest phonons depended much on their interpolation, and λ was 0.47. The run at 14, 42 and 112 Å gave this result. At q = (0.5, 0, 0) and q = (0.5, 0.5, 0) in the reciprocal axes of the cell that is given, where a distortion would double the primitive cell, the phonons are merely interpolated, so an instability there could be missed. Plainly interpolated, some phonons would be imaginary, and only their correction on a finer mesh of k-points makes them real, so λ is rougher than usual.", "A run warned that the anisotropic equations gave gaps of both signs. An assumed μ* can then stand for too little repulsion, so their transition temperature may be too high.", "The remaining notes are on the crystal's structure and ground state.", "The crystal lies 239 meV per atom above another structure of this formula, a measured one (COD 2300558) in space group Pnma."]}, "run_times": {"this_property": ["r²SCAN single point (2 atoms, 500 k-points): 4 s on 4 vCPUs (Intel Xeon 6975P-C).", "r²SCAN relaxation, 2 runs (2 atoms): 5 s (4,394 k-points, 2 steps) and 15 s (9,826 k-points, 4 steps) on 4 vCPUs.", "r²SCAN DFPT electron–phonon coupling with its ground state, Boltzmann resistivity and Eliashberg equations, 2 runs (2 atoms): 2.7 min (1,458 k-points, 54-point q-mesh, 27,648-point fine k- and q-mesh) and 4.3 min (15×15×15 k-mesh, 5×5×5 q-mesh, 40×40×40 fine k- and q-mesh) on 16 vCPUs (Intel Xeon).", "Together these used 1.9 vCPU-hours."]}}